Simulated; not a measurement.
{"formula": "Ag5Au6Sb", "space_group": "Immm", "property": "Mössbauer parameters", "of": {"nucleus": "197Au"}, "method": {"name": "r²SCAN", "program": "dft", "known_error": "Those of linear gold(I) were 11 to 38% too small, and those of square-planar gold(III) up to 1.9 mm/s off, most of all where the measured one is near zero."}, "notes": ["Spin–orbit coupling is left out, which can move the gradients at and beside Au and Sb. In our tests it moved some heavy elements' by next to nothing, and Bi's in Bi₂Se₃ by over half.", "Where the asymmetry is near 1, the signs and Vzz's axis say little."], "values": {"sites": {"Au1": {"isomer_shift_mm_per_s": null, "quadrupole_splitting_mm_per_s": 0.48, "Vzz_1e21_V_per_m2": 4.03, "asymmetry": 0.86, "Vzz_axis": "along b"}, "Au2": {"isomer_shift_mm_per_s": null, "quadrupole_splitting_mm_per_s": 0.55, "Vzz_1e21_V_per_m2": 4.97, "asymmetry": 0.46, "Vzz_axis": "along b"}}}, "structure": {"cell": {"a": 4.179, "b": 8.263, "c": 12.535}, "sites": [["Ag", "2a", 0, 0, 0], ["Ag", "4i", 0, 0, 0.3267], ["Ag", "4j", 0.5, 0, 0.1646], ["Au", "4h", 0, 0.2559, 0.5], ["Au", "8l", 0, 0.2474, 0.1688], ["Sb", "2d", 0.5, 0, 0.5]], "relaxed_in": "r²SCAN", "starting_structure": "a calculated one from the Alexandria database"}, "ground_state": {"method": "r²SCAN", "program": "dft", "energy_above_hull_meV_per_atom": 47, "magnetic_order": "none"}, "notes_on_the_results": {"notes": ["The parameters are for atoms at rest. Velocities are for the γ ray of 77.3 keV. The splitting has the sign of eQVzz, for the ground level's tabulated quadrupole moment Q of +547 mb (Stone, IAEA, INDC(NDS)-0833, 2021). A site's number counts its element's sites in the structure's order.", "At Au1 the isomer shift comes out as +0.63 mm/s.", "At Au2 the isomer shift comes out as +0.51 mm/s.", "By Löwdin's projections in the DFT code, Au1's d orbitals hold 9.77 electrons, and dxy + dx²−y² − (dxz + dyz)/2 − dz² is +0.01, with z along the axis of Vzz; Au2's d orbitals hold 9.78 electrons, and dxy + dx²−y² − (dxz + dyz)/2 − dz² is 0.00, with z along the axis of Vzz. These counts move charge from anions to cations, so they compare only between sites with like neighbours, and to about 0.03 electron. A positive imbalance makes Vzz more positive, but uneven p orbitals, which aren't counted, often outweigh it.", "The isomer shift is against a source in Pt, from the density at the nucleus by a straight line that is fitted to the measured shifts of 12 sites. It misses those by nearly a fifth of their range, so the shift isn't given as a value."]}, "run_times": {"this_property": ["r²SCAN single point with electric field gradients (12 atoms, 864 k-points): 88 s on 4 vCPUs (Intel Xeon).", "r²SCAN single point with electric field gradients on a coarser k-mesh as a check (12 atoms, 400 k-points): 46 s on 4 vCPUs (Intel Xeon).", "r²SCAN single point (12 atoms, 400 k-points): 2.5 min on 4 vCPUs (Intel Xeon).", "Together these used 19 vCPU-minutes."]}}